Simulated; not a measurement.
{"formula": "SrCaMnF6", "space_group": "P312", "property": "band gap and magnetic moments under pressure", "method": {"name": "r²SCAN+U (U = 1.7 eV on Mn), from cells of slightly less and more volume with the shape and atoms relaxed, at 0 K", "program": "dft", "known_error": "In our tests of r²SCAN on nine mostly stiff crystals without moments, the gap's dE/d ln V was on average 1.0 eV from the measured one and its dE/dP 7 meV per GPa, though a soft crystal's error per GPa can be many times that, and those tests say nothing of a magnet's slopes."}, "notes": ["The remaining notes are on the crystal's structure and ground state.", "In our tests on five chlorides and bromides, the gap in r²SCAN with a U was up to 1.5 eV too narrow. We have tested no fluoride, whose gap may be several eV too narrow.", "r²SCAN+U can choose the wrong magnetic order, or give one to a crystal that really has none."], "caution": "Some of these results are doubtful; see the notes after them.", "structure": {"cell": {"a": 5.825, "c": 4.772}, "sites": [["Sr", "1a", 0, 0, 0], ["Ca", "1d", "1/3", "2/3", 0.5], ["Mn", "1e", "2/3", "1/3", 0], ["F", "6l", 0.3672, 0.0116, 0.7609]], "relaxed_in": "r²SCAN+U (U = 1.7 eV on Mn)", "starting_structure": "a calculated one from the Alexandria database"}, "values": {"gap_slope_with_pressure_meV_per_GPa": -15.6, "gap_slope_with_log_volume_eV": 0.93, "least_direct_gap_slope_with_log_volume_eV": 0.46, "log_moment_slope_with_log_volume": 0.0, "hydrostatic_bulk_modulus_GPa": 59.6}, "ground_state": {"method": "r²SCAN+U", "program": "dft", "energy_above_hull_meV_per_atom": 119, "band_gap_eV": 4.21, "magnetic_order": "ferromagnetic", "kind_of_order_is_decided_in_this_method": false}, "notes_on_the_results": {"notes": ["With 2% less and more volume (steps of 0.02 in ln V), and the shape and atoms relaxed, in the same magnetic order, the pressure changes by +1.23 and −1.16 GPa, which is a bulk modulus of 59.6 GPa. Each 1% of volume changes a by 0.08% and c by 0.85%.", "The r²SCAN+U gap changes by −20 meV when squeezed and by +17 meV when stretched, so dE/d ln V is 0.93 eV and dE/dP is −15.6 meV per GPa.", "The least direct gap changes by −11 meV when squeezed and by +8 meV when stretched, so its dE/d ln V is 0.46 eV and its dE/dP is −7.7 meV per GPa.", "The integral of the spin density's size, which is 0.56 μB per atom, changes by 0.00% when squeezed and by 0.00% when stretched, so d ln m/d ln V is 0.00. The net moment doesn't change.", "A slope of under 1 eV in the volume is within the method's error, so even its sign is unsure.", "The remaining notes are on the crystal's structure and ground state.", "The magnetic order is undecided, since the lowest states are too close to rank with confidence.", "The gap depends on the order: in r²SCAN+U and on the same k-points, another state, with opposed spins and no net moment, has a gap that is 0.24 eV wider."]}, "run_times": {"this_property": ["r²SCAN+U relaxation in a fixed cell, 7 runs (9 atoms, 324 k-points, spin-polarised): from 10 s (1 step) to 16 s (4 steps) on 16 vCPUs (AMD EPYC), summing to 88 s.", "r²SCAN+U single point with band energies, 2 runs (9 atoms, 324 k-points, bands at 40 k-points, spin-polarised): 29 s each on 4 vCPUs (AMD EPYC).", "r²SCAN+U single point with band energies (9 atoms, 324 k-points, bands at 40 k-points, spin-polarised): 12 s on 16 vCPUs (AMD EPYC).", "Together these used 31 vCPU-minutes."]}}